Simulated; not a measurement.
{"formula": "Rh4Cu3", "space_group": "I4/mmm", "property": "electric field gradients and quadrupole couplings", "method": {"name": "r²SCAN", "program": "dft", "known_error": "In our tests on 74 crystals, none a known magnet or with a U, 83 quadrupole couplings lay typically 10% from the measured ones, but small ones can be far off, and in four salts with nearly degenerate d orbitals Fe's Mössbauer splittings were mostly 1.6 to 3 times too large."}, "notes": ["The gradients are for atoms at rest. Vzz is the tensor's principal value of largest size. A coupling is the size of eQVzz/h, for the isotope's tabulated quadrupole moment Q (Stone, IAEA, INDC(NDS)-0833, 2021). A site's number counts its element's sites in the structure's order.", "The gradients are those of the magnetic state, whose order, uneven filling of the orbitals or slight distortion can give a site a gradient or an asymmetry that the structure's symmetry forbids. Where it makes a site's atoms differ, the largest is given. An NQR line leaves out the hyperfine field of that order, which would split it."], "caution": "Some of these results are doubtful; see the notes after them.", "values": {"sites": {"Rh1": {"Vzz_1e21_V_per_m2": -1.58, "asymmetry": 0.0}, "Rh2": {"Vzz_1e21_V_per_m2": -1.29, "asymmetry": 0.0}, "Cu1": {"Vzz_1e21_V_per_m2": 0.24, "asymmetry": 0.0, "Vzz_axis": "along c", "isotope": "63Cu", "quadrupole_coupling_size_MHz": 1.27, "highest_NQR_line_MHz": 0.637}, "Cu2": {"Vzz_1e21_V_per_m2": 0.39, "asymmetry": 0.0, "Vzz_axis": "along c", "isotope": "63Cu", "quadrupole_coupling_size_MHz": 2.09, "highest_NQR_line_MHz": 1.04}}}, "structure": {"cell": {"a": 2.687, "c": 25.002}, "sites": [["Rh", "4e", 0, 0, 0.1458], ["Rh", "4e", 0, 0, 0.4271], ["Cu", "2a", 0, 0, 0], ["Cu", "4e", 0, 0, 0.282]], "relaxed_in": "r²SCAN", "starting_structure": "a calculated one from the Alexandria database"}, "ground_state": {"method": "r²SCAN", "program": "dft", "energy_above_hull_meV_per_atom": 51, "magnetic_order": "ferromagnetic", "kind_of_order_is_decided_in_this_method": false}, "notes_on_the_results": {"notes": ["At Cu1, a coarser mesh of k-points changes the gradient by 6%.", "By Löwdin's projections, Cu1's d orbitals hold 9.69 electrons, and dxy + dx²−y² − (dxz + dyz)/2 − dz² is +0.05, with z along the axis of Vzz; Cu2's d orbitals hold 9.75 electrons, and dxy + dx²−y² − (dxz + dyz)/2 − dz² is +0.01, with z along the axis of Vzz. These counts move charge from anions to cations, so they compare only between sites with like neighbours, and to about 0.03 electron. A positive imbalance makes Vzz more positive, but uneven p orbitals, which aren't counted, often outweigh it.", "At Rh1 and Rh2, a coarser mesh of k-points may change the gradient by up to a quarter, or by 0.04 × 10²¹ V/m² where it is small.", "The remaining notes are on the crystal's structure and ground state.", "The magnetic order is undecided, since the lowest states are too close to rank with confidence. DFT often gives a metal weak moments that the real one lacks, so this one's may not be real."]}, "run_times": {"this_property": ["r²SCAN single point with electric field gradients, 2 runs (7 atoms, spin-polarised): 70 s (2,187 k-points) and 1.8 min (4,608 k-points) on 16 vCPUs (AMD EPYC).", "r²SCAN single point (7 atoms, 968 k-points, spin-polarised): 2.5 min on 4 vCPUs (AMD EPYC).", "Together these used 57 vCPU-minutes."]}}